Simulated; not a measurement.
{"formula": "Tm2Cu2In", "space_group": "P4/mbm", "property": "plasma frequency and Fermi velocity", "method": {"name": "r²SCAN", "program": "Our DFT code and BoltzTraP2 26.3.1", "known_error": "In our tests on 28 metals, its plasma frequencies missed the measured ones by 13% in the median and were mostly too high, most of all in the magnets Fe and FeSn, at 1.7 and 2.6 times the measured."}, "notes": ["BoltzTraP2 interpolated the bands from 684 irreducible k-points. The sums over the Fermi surface are at 300 K, without spin–orbit coupling. The plasma frequency is Drude's, unscreened. All electrons are taken to have one mean free path λ, which isn't calculated. Correlations that make electrons heavier are left out.", "The remaining notes are on the crystal's structure and ground state.", "Tm is calculated as trivalent, with its 4f electrons held in the core, so their moment and levels are left out. Its PAW file is pslibrary's, regenerated with an added f projector that was set by agreement with VASP."], "values": {"plasma_frequency_eV": 4.05, "rms_fermi_velocity_1e5_m_per_s": 4.01, "resistivity_times_mean_free_path_1e-16_ohm_m2": 13.2, "lowest_plasma_frequency_eV": 3.23, "highest_plasma_frequency_eV": 5.32, "resistivity_times_mean_free_path_along_best_axis_1e-16_ohm_m2": 8.43, "resistivity_times_mean_free_path_along_worst_axis_1e-16_ohm_m2": 18.5}, "structure": {"cell": {"a": 7.397, "c": 3.656}, "sites": [["Tm", "4g", 0.1709, 0.6709, 0], ["Cu", "4h", 0.3791, 0.8791, 0.5], ["In", "2b", 0, 0, 0.5]], "relaxed_in": "r²SCAN", "starting_structure": "a calculated one from the Materials Project"}, "ground_state": {"method": "r²SCAN", "program": "our DFT code", "energy_above_hull_meV_per_atom": 0, "magnetic_order_without_4f_moments": "none"}, "notes_on_the_results": {"notes": ["The plasma frequency is 3.23 eV in the ab plane and 5.32 along c, with a root mean square of 4.05. On their own k-mesh, these sums have 0.78 states per eV and atom at the Fermi level.", "The resistivity times λ is 18.5 × 10⁻¹⁶ Ω m² in the ab plane and 8.43 along c, with a harmonic mean of 13.2."]}, "run_times": {"this_property": ["Our DFT code, r²SCAN single point with band energies (10 atoms, 216 k-points, bands at 54 k-points): 22 s on 4 vCPUs (AMD EPYC).", "Our DFT code, r²SCAN single point with band energies, 6 runs (10 atoms, 216 k-points): from 12 s (bands at 120 k-points) to 22 s (bands at 684 k-points) on 16 vCPUs (AMD EPYC), summing to 1.8 min.", "BoltzTraP2, band interpolation and Boltzmann transport, 4 runs (10 atoms, 8 bands): from 5 s (54 irreducible k-points) to 13 s (684 irreducible k-points) on 4 vCPUs (AMD EPYC), summing to 33 s.", "Together these used 33 vCPU-minutes."]}}